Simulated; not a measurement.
{"formula": "Ce4RuPt3", "space_group": "Pmm2", "property": "magnetic ground state among collinear orders", "method": {"name": "r²SCAN", "program": "dft", "known_error": "On compounds of Ce, Yb and the actinides in our tests, it told rightly whether a magnet has a net moment or is an antiferromagnet in 29 of 41, and gave moments to 30 of 43 that have no magnetic order. Its competing phases and elements may have used any of our builds. Put on one zero, their energies agreed within 0.13 meV per atom in nine of ten, but about one magnetic run in fifty ended in another state."}, "notes": ["The moments are spins alone, and a site's is that within a sphere whose radius is about 0.4 of its atom's shortest bond.", "A label such as Ce1 counts that element's sites, in the structure's order.", "The values with spin–orbit coupling rest on a further run, with no atom moved and the spins started along c. All the others leave it out. A small change in Ce's spin doesn't show that the coupling matters little.", "The polarisation is averaged over about 0.1 eV.", "r²SCAN leaves the 4f electron of trivalent Ce at the Fermi level, which can make an insulator a metal. A partly filled 4f shell has several states in r²SCAN, and a calculation can end in one that is up to 0.1 eV per atom above the lowest.", "r²SCAN can give a metal moments that are too large, or that the real one lacks, and can choose the wrong order.", "The moment on Ce is the spin alone, without the orbital moment, which opposes the spin and is usually larger."], "caution": "Some of these results are doubtful; see the notes after them.", "structure": {"cell": {"a": 3.945, "b": 4.497, "c": 10.549}, "sites": [["Ce", "1a", 0, 0, 0], ["Ce", "1b", 0, 0.5, 0.2929], ["Ce", "1c", 0.5, 0, 0.5271], ["Ce", "1d", 0.5, 0.5, 0.8025], ["Ru", "1a", 0, 0, 0.7872], ["Pt", "1b", 0, 0.5, 0.5816], ["Pt", "1c", 0.5, 0, 0.2454], ["Pt", "1d", 0.5, 0.5, 0.0712]], "relaxed_in": "r²SCAN", "starting_structure": "a calculated one from the Alexandria database"}, "values": {"magnetic_order": "ferromagnetic", "kind_of_order_is_decided_in_this_method": true, "net_moment_μB_per_formula_unit": 2.99, "magnetisation_T": 0.19, "site_moments_μB": {"Ce1": 0.11, "Ce2": 0.92, "Ce3": 0.93, "Ce4": 0.75, "Ru": -0.07}, "spin_polarisation_at_fermi_level_percent": 57, "with_spin_orbit": {"sizes_of_spin_moments_μB": {"Ce": {"from": 0.06, "to": 0.89}}, "net_spin_moment_μB_per_formula_unit": 2.63}, "without_it_on_the_same_k_points": {"sizes_of_spin_moments_μB": {"Ce": {"from": 0.1, "to": 0.93}}, "net_spin_moment_μB_per_formula_unit": 2.93}, "list_of_orders": [{"order": "spins opposed in half of the Ce3–Ce4 pairs at 3.67 Å, half of the Ce2–Ce3 pairs at 3.89 Å and all of the Ce2–Ce4 pairs at 5.53 Å", "energy_meV_per_magnetic_atom": -0.1}, {"order": "parallel spins", "energy_meV_per_magnetic_atom": 0}, {"order": "spins opposed in none of the Ce3–Ce4 pairs at 3.67 Å, none of the Ce2–Ce3 pairs at 3.89 Å and all of the Ce2–Ce4 pairs at 5.53 Å", "energy_meV_per_magnetic_atom": 1.3}, {"order": "spins opposed in all of the Ce3–Ce4 pairs at 3.67 Å, none of the Ce2–Ce3 pairs at 3.89 Å and none of the Ce2–Ce4 pairs at 5.53 Å", "energy_meV_per_magnetic_atom": 3.8}]}, "ground_state": {"method": "r²SCAN", "program": "dft", "energy_above_hull_meV_per_atom": 27}, "notes_on_the_results": {"notes": ["By their coarse meshes of k-points, the list's energies can be several meV off.", "This is the lowest state found from 16 collinear starts. The list's distances and energies, per magnetic atom, are from rougher runs with fewer k-points, on the structure relaxed from parallel spins. With the two compared states relaxed and with the full k-points, the best other state (spins opposed in half of the Ce3–Ce4 pairs at 3.67 Å, none of Ce2–Ce3 at 3.89 Å and half of Ce2–Ce4 at 5.53 Å) lies 6.4 meV per magnetic atom higher. The list leaves out further states, from +3.8 up. The atoms that count as magnetic here are 3/4 of the Ce."]}}